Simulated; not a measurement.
{"formula": "Ba3NdRu2O9", "space_group": "P6_3/mmc", "property": "orbital make-up of the electronic states", "method": {"name": "r²SCAN, with Löwdin's projections of the states", "program": "our DFT code", "known_error": "In our tests on 61 crystals, our DFT code and VASP agreed within 0.05 eV on a centre and 1 point on a share nine times in ten, but another choice of orbitals often changes a share by 10 to 60% of itself, and typically moves a centre by 0.1 eV, or by 0.3 for an early metal's d and 0.7 for a metal's p."}, "notes": ["Our DFT code projects the states on free atoms' orbitals, made orthogonal by Löwdin's method, and our own script averages over energy, so counts and shares are approximate.", "A shell's centre is the mean energy of the middle 80% of its filled states, over all its element's atoms, and its marks are the means around their 10% and 90% points. Its count includes its share of the bonds, so a formally empty shell has one too.", "What a shell has below the lowest energy that is counted, as in the 2s bands of N, O and F, is left out, so its count can be short.", "Energies are from the valence-band top, and states are counted down to −12 eV, or −17 for Ba 5p. A shell may have gaps between its marks, so its centre is a mean and needn't be a level. Weight in a distant band can pull a mark far out, and the centre too.", "The shares of the highest filled and the lowest empty state are means over any states that are degenerate with them. Those within 0.3 eV can differ, since a flatter band nearby can outweigh that state.", "The rest of the states lies in shells that aren't named, such as most elements' outer s, or in no orbital, as between the atoms. Most metals' empty p shells aren't projected on, so their neighbours' counts and shares take in part of that weight.", "The empty d shell of Ba is projected on for the shares, and not for the counts.", "The d shells of Ba and Nd are wide enough to take in part of the neighbours' states, so their weight in the filled states can be too high.", "These states are calculated without spin–orbit coupling, which would split Ba 5p.", "The remaining notes are on the crystal's structure and ground state.", "Nd is calculated as trivalent, with its 4f electrons held in the core, so their moment and levels are left out. Its PAW file is pslibrary's, regenerated with an added f projector that was set by agreement with VASP.", "r²SCAN can choose the wrong magnetic order, or give one to a crystal that really has none."], "caution": "The crystal's structure or ground state is in some doubt; see the notes after the results.", "structure": {"cell": {"a": 5.954, "c": 14.896}, "sites": [["Ba", "2b", 0, 0, 0.25], ["Ba", "4f", "1/3", "2/3", 0.1075], ["Nd", "2a", 0, 0, 0], ["Ru", "4f", "1/3", "2/3", 0.6642], ["O", "6h", 0.5106, 0.0212, 0.25], ["O", "12k", 0.1775, 0.355, 0.594]], "relaxed_in": "r²SCAN", "starting_structure": "a measured one from the Crystallography Open Database"}, "values": {"filled_shells": {"Ba 5p": {"electrons_per_atom": 5.9, "centre_eV": -12.25, "lower_mark_eV": -12.5, "upper_mark_eV": -11.6}, "Nd 5d": {"electrons_per_atom": 1.4, "centre_eV": -3.72, "lower_mark_eV": -6.0, "upper_mark_eV": -1.5}, "Ru 4d": {"electrons_per_atom": 5.7, "centre_eV": -4.31, "lower_mark_eV": -6.3, "upper_mark_eV": -0.5}, "O 2p": {"electrons_per_atom": 5.0, "centre_eV": -3.29, "lower_mark_eV": -5.7, "upper_mark_eV": -1.5}}, "shares_within_0.3_eV_of_the_valence_band_top_percent": {"Ru 4d": 55, "O 2p": 37, "Ba 5d": 3, "Nd 5d": 2, "the rest": 3}, "shares_within_0.3_eV_of_the_conduction_band_bottom_percent": {"Ru 4d": 67, "O 2p": 23, "Nd 5d": 5, "Ba 5d": 3, "the rest": 2}, "shares_of_the_highest_filled_state_percent": {"O 2p": 47, "Ru 4d": 46, "Ba 5d": 4, "the rest": 3}, "shares_of_the_lowest_empty_state_percent": {"Ru 4d": 71, "O 2p": 15, "Nd 5d": 10, "Ba 5d": 2, "the rest": 1}}, "ground_state": {"method": "r²SCAN", "program": "our DFT code", "energy_above_hull_meV_per_atom": 0, "magnetic_order_without_4f_moments": "antiferromagnetic"}, "notes_on_the_results": {"notes": ["The highest energy at which Ba 5p holds most of the states is −11.92 eV, and the next band begins 5.35 eV above that.", "The remaining notes are on the crystal's structure and ground state.", "Without a U, the gap in r²SCAN of a compound with moments on an open d shell can be several times too narrow.", "The ground state leaves out spin–orbit coupling, which is strong on Ru, and can change or remove the moments, and with them the order and any gap."]}, "run_times": {"this_property": ["Our DFT code, r²SCAN single point with density of states, 2 runs (60 atoms, 45 k-points, 240-point k-mesh for the density of states, spin-polarised): 9.2 to 11 min each on 16 vCPUs (AMD EPYC).", "Of these, the runs added for the analysis of the shells (methods run: r²SCAN) used 2.9 vCPU-hours.", "Of these, the runs added for the analysis of the band edges (methods run: r²SCAN) used 2.4 vCPU-hours.", "A calculation may also rest on runs that weren't added for it."]}}